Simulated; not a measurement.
{"formula": "ScTiIn2", "space_group": "P4/mmm", "property": "relaxed structure and formation energy", "method": {"name": "r²SCAN", "program": "dft", "known_error": "On alloys and other crystals with few anions or none in our tests, it missed measured formation enthalpies by 0.05 eV per atom and volumes by 1.5% on average. Its competing phases and elements may have used any of our builds. Put on one zero, their energies agreed within 0.13 meV per atom in nine of ten, but about one magnetic run in fifty ended in another state."}, "notes": ["A learned potential took the relaxation's first steps, and DFT finished it. No distortion of lower symmetry was looked for, except any that an order of spins or orbitals brings, so the crystal may be unstable against one.", "The hull is built from a list of measured and predicted phases of these elements, in the same method. Most of those were relaxed by a learned potential and then loosely by DFT, which in a few left the potential's cell as it was.", "In our tests the cohesive energies of 22 transition metals missed by 0.4 eV per atom on average, and a compound carries its elements' errors in proportion.", "The states at the Fermi level are averaged over about 0.1 eV.", "The formation energy is relative to hcp Sc (ferromagnetic in r²SCAN, unlike the real metal; the moments lower that metal by about 40 meV per Sc atom), ω-Ti (lower in r²SCAN than its usual form) and tetragonal In.", "Our list of phases has no other structure of this formula, so none was compared.", "r²SCAN can give a metal moments that are too large, or that the real one lacks, and can choose the wrong order."], "values": {"formation_energy_eV_per_atom": -0.435, "energy_above_hull_meV_per_atom": 0, "cohesive_energy_eV_per_atom": 3.81, "band_gap_eV": 0.0, "states_at_fermi_level_per_eV_per_atom": 0.25, "unenhanced_sommerfeld_coefficient_mJ_per_K2_per_mol_of_atoms": 0.59, "density_g_per_cm3": 6.43, "volume_Å3_per_atom": 20.83, "magnetic_order": "antiferromagnetic", "kind_of_order_is_decided_in_this_method": true, "net_moment_μB_per_formula_unit": 0.0, "dimensions_of_bonding": 3, "is_polar": false, "nearest_neighbours_Å": {"In–In": 3.07, "Sc–Ti": 3.07}, "neighbours": {"Sc": "4 Ti at 3.07 Å and 8 In at 3.10 Å [cuboctahedron]", "Ti": "4 Sc at 3.07 Å and 8 In at 3.10 Å [cuboctahedron]", "In": "4 In at 3.07 Å, 4 Sc at 3.10 Å and 4 Ti at 3.10 Å [cuboctahedron]"}, "lowest_mixture_of_other_formulas": [{"formula": "ScIn", "space_group": "P4/mmm", "share_of_atoms": 0.5, "formation_energy_eV_per_atom": -0.556, "structure_is_from": "the Materials Project"}, {"formula": "TiIn", "space_group": "P4/mmm", "share_of_atoms": 0.5, "formation_energy_eV_per_atom": -0.263, "structure_is_from": "the Materials Project"}], "energy_above_that_mixture_meV_per_atom": -25}, "structure": {"cell": {"a": 4.341, "c": 4.423}, "sites": [["Sc", "1a", 0, 0, 0], ["Ti", "1c", 0.5, 0.5, 0], ["In", "2e", 0, 0.5, 0.5]], "relaxed_in": "r²SCAN", "before_relaxation": {"source": "a calculated one from the Alexandria database", "space_group": "P4/mmm", "cell": {"a": 4.389, "c": 4.344}, "sites": [["Sc", "1a", 0, 0, 0], ["Ti", "1c", 0.5, 0.5, 0], ["In", "2e", 0, 0.5, 0.5]]}}, "run_times": {"relaxation_and_ground_state": ["The learned potential PET-MAD, first guess at the structure, which DFT may not use (4 atoms): 11 s on 4 vCPUs (AMD EPYC).", "r²SCAN single point, 13 runs: from 6 s (4 atoms, 588 k-points, light settings) to 24 s (8 atoms, 320 k-points, spin-polarised, light settings) on 4 vCPUs (AMD EPYC), summing to 2.6 min.", "r²SCAN relaxation (4 atoms, 432 k-points, spin-polarised, 7 steps): 22 s on 4 vCPUs (AMD EPYC).", "r²SCAN relaxation, 2 runs (spin-polarised): 11 s (8 atoms, 512 k-points, 4 steps) and 17 s (4 atoms, 2,420 k-points, 5 steps) on 16 vCPUs (AMD EPYC).", "r²SCAN single point with band energies (8 atoms, 512 k-points, bands at 144 k-points, spin-polarised): 12 s on 16 vCPUs (AMD EPYC).", "Together these used 23 vCPU-minutes."]}}